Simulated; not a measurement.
{"formula": "ZnBe3Se4", "space_group": "P-43m", "property": "point defect", "of": {"defect": "Be on Zn's site"}, "method": {"name": "r²SCAN supercell at one k-point, searched from several starting structures in PBEsol, corrected for its size, and set against HSE06's band edges", "program": "VASP 6.6.1, with our DFT code for the band edges and the permittivity, and pydefect 0.10.1 for the correction", "known_error": "This sort of defect wasn't checked systematically, but donors' levels deeper than 0.1 eV were 0.4 eV from measured ones on average, and anion vacancies' 0.6 eV; formation energies were 0.5 eV off for Schottky and Frenkel pairs, nearly all in halides, and a like calculation of neutral oxygen vacancies was 0.8 eV off."}, "notes": ["An electron that might trap itself beside it wasn't sought. Only the nearest neighbours are listed, so longer bonds may be left out. HSE06 often makes so wide a gap too narrow, by a few tenths of an eV or, in the widest, by over 2 eV, so levels may lie further from one edge or both than is given, and one just inside the true gap may be missed. The edges' error also passes into the formation energies of charged states, and of those with a shallow or localised carrier.", "The remaining notes are on the crystal's structure and ground state.", "The gap in r²SCAN is typically 20 to 30% too narrow, by our tests."], "caution": "Some of these results are doubtful; see the notes after them.", "structure": {"cell": {"a": 5.293}, "sites": [["Zn", "1a", 0, 0, 0], ["Be", "3c", 0, 0.5, 0.5], ["Se", "4e", 0.2618, 0.2618, 0.2618]], "relaxed_in": "r²SCAN", "starting_structure": "a calculated one, made by putting other elements into a structure from the Materials Project or the Crystallography Open Database and relaxing it with the learned potential PET-OMat"}, "values": {"host_band_gap_eV": 3.56, "stable_charges": [0], "transition_levels": [], "formation_energy_with_fermi_level_at_valence_band_top_eV": {"0": -0.17}, "formation_energy_with_fermi_level_in_mid_gap_eV": -0.17, "growth_for_these_energies": {"favours_the_defect": "most", "chemical_potentials_from_elements_at_0_K_eV": {"Be": -0.18, "Zn": 0.0}, "in_equilibrium_with": ["the phases into which the crystal would decompose, in its place", "solid BeSe from the Materials Project", "solid ZnSe from the Materials Project"]}}, "ground_state": {"method": "r²SCAN", "program": "our DFT code", "energy_above_hull_meV_per_atom": 25, "magnetic_order": "none"}, "notes_on_the_results": {"notes": ["Its formation energy is below zero at every Fermi level, so either the crystal takes up this defect in bulk, or a competing phase that would limit it isn't listed.", "Charges from +2 to −2 were calculated, in a supercell of 64 atoms whose images lie 10.6 Å apart. There, at one mean-value k-point, away from Γ, VASP relaxed 15 defect structures with PBEsol, and then, with r²SCAN, the best at each charge that the defect held. A relaxation stops, often at its first step in the second functional, once it is predicted to gain under 4 meV more in the first or 8 meV in the second, and that gain is counted. One that runs out of steps may have up to 50 meV left. The size correction (after Kumagai and Oba) uses a static permittivity of 8.1.", "Aligned by the mean electrostatic potential, HSE06's valence-band top lies 0.34 eV below r²SCAN's, and its conduction-band bottom 0.06 eV above r²SCAN's, whose gap is 3.17 eV with the supercell's settings. Unless it is said below, a deep level stays put while those edges move, so its depth changes by that edge's shift.", "The defect is neutral at every Fermi level, with no level in the gap.", "At a charge of 0, it has 4 Se at 2.25 Å, where Zn had 4 Se at 2.40 Å.", "These energies put the crystal 25 meV per atom above its competing phases of other formulas, which is within the functional's error, so it is taken as level with them, which narrows the chemical potentials' range or fixes them."]}, "run_times": {"this_property": ["Our DFT code, r²SCAN single point (8 atoms, 54 k-points): 6 s on 4 vCPUs (AMD EPYC).", "Our DFT code, HSE06 single point (8 atoms, 32 k-points): 10 s on 16 vCPUs (AMD EPYC).", "Our DFT code, r²SCAN single point with band energies (8 atoms, 128 k-points, bands at 4 k-points): 9 s on 4 vCPUs (AMD EPYC).", "Our DFT code, r²SCAN DFPT Γ-point phonons, permittivity and Born charges with their ground state (8 atoms, 54 k-points, further k-points of its own for the field's response): 44 s on 4 vCPUs (AMD EPYC).", "pydefect, finite-size charge corrections, 12 runs: 3 s each on 4 vCPUs (AMD EPYC), summing to 36 s.", "Its runs, timed or not, include those on the perfect crystal, and any on an element, but not those behind its hull of competing phases."]}}